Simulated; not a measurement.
{"formula": "Zr2Fe2Zn", "space_group": "Immm", "property": "relaxed structure and formation energy", "method": {"name": "r²SCAN", "program": "dft", "known_error": "On magnetic metals in our tests, it missed measured formation enthalpies by 0.08 eV per atom and volumes by 2% on average. Its competing phases and elements may have used any of our builds. Put on one zero, their energies agreed within 0.13 meV per atom in nine of ten, but about one magnetic run in fifty ended in another state."}, "notes": ["A learned potential took the relaxation's first steps, and DFT finished it. No distortion of lower symmetry was looked for, except any that an order of spins or orbitals brings, so the crystal may be unstable against one.", "The hull is built from a list of measured and predicted phases of these elements, in the same method. Most of those were relaxed by a learned potential and then loosely by DFT, which in a few left the potential's cell as it was.", "In our tests the cohesive energies of 22 transition metals missed by 0.4 eV per atom on average, and a compound carries its elements' errors in proportion.", "The states at the Fermi level are averaged over about 0.1 eV.", "The formation energy is relative to ω-Zr (lower in r²SCAN than its usual form), ferromagnetic bcc Fe and hcp Zn.", "Our list of phases has no other structure of this formula, so none was compared.", "r²SCAN puts the magnetic metals Cr, Fe and Co too low in energy beside many of their compounds, so one that has been made can seem unstable, most of all where that element is among its competing phases. In our tests, the formation energies of CoSb, Co₂P, Zr₂Co, HfCo₂, FeGe, FeSi and Cr₃Si lay about 0.1 to 0.2 eV per atom above measured ones, but those of Pt's alloys with Cr or Fe (CrPt₃, FePt, FePt₃ and Fe₃Pt) lay about as far below.", "r²SCAN can give a metal moments that are too large, or that the real one lacks, and can choose the wrong order."], "structure": {"cell": {"a": 4.02, "b": 5.307, "c": 7.753}, "sites": [["Zr", "4i", 0, 0, 0.2952], ["Fe", "4g", 0, 0.2879, 0], ["Zn", "2b", 0, 0.5, 0.5]], "relaxed_in": "r²SCAN", "before_relaxation": {"source": "a calculated one from the Alexandria database", "space_group": "Immm", "cell": {"a": 4.101, "b": 5.182, "c": 7.587}, "sites": [["Zr", "4i", 0, 0, 0.2874], ["Fe", "4g", 0, 0.2937, 0], ["Zn", "2b", 0, 0.5, 0.5]]}}, "values": {"formation_energy_eV_per_atom": -0.068, "energy_above_hull_meV_per_atom": 180, "cohesive_energy_eV_per_atom": 4.5, "band_gap_eV": 0.0, "states_at_fermi_level_per_eV_per_atom": 0.8, "unenhanced_sommerfeld_coefficient_mJ_per_K2_per_mol_of_atoms": 1.89, "density_g_per_cm3": 7.22, "volume_Å3_per_atom": 16.54, "magnetic_order": "antiferromagnetic", "kind_of_order_is_decided_in_this_method": true, "net_moment_μB_per_formula_unit": 0.0, "dimensions_of_bonding": 3, "is_polar": false, "nearest_neighbours_Å": {"Fe–Fe": 2.25, "Fe–Zn": 2.52, "Zr–Fe": 2.75}, "neighbours": {"Zr": "6 Fe (2 at 2.75 and 4 at 2.80 Å), 4 Zn (2 at 3.05 and 2 at 3.09 Å) and 5 Zr (1 at 3.18 and 4 at 3.40 Å)", "Fe": "1 Fe at 2.25 Å, 2 Zn at 2.52 Å and 6 Zr (2 at 2.75 and 4 at 2.80 Å)", "Zn": "4 Fe at 2.52 Å and 8 Zr (4 at 3.05 and 4 at 3.09 Å)"}, "lowest_mixture_of_other_formulas": [{"formula": "ZrFe2", "space_group": "Fd-3m", "share_of_atoms": 0.6, "formation_energy_eV_per_atom": -0.199, "structure_is_from": "the Materials Project"}, {"formula": "ZrZn", "space_group": "Pm-3m", "share_of_atoms": 0.4, "formation_energy_eV_per_atom": -0.322, "structure_is_from": "the Materials Project"}], "energy_above_that_mixture_meV_per_atom": 180}, "run_times": {"relaxation_and_ground_state": ["The learned potential PET-OMat, first guess at the structure, which DFT may not use (5 atoms): 9 s on 4 vCPUs (AMD EPYC).", "r²SCAN single point, 3 runs (5 atoms, spin-polarised): from 20 s (128 k-points) to 62 s (432 k-points, light settings) on 4 vCPUs (Intel Xeon), summing to 2.0 min.", "r²SCAN relaxation, 3 runs (spin-polarised): from 14 s (10 atoms, 240 k-points, 5 steps) to 31 s (10 atoms, 240 k-points, 7 steps) on 16 vCPUs (AMD EPYC), summing to 60 s.", "r²SCAN single point, 10 runs: from 12 s (5 atoms, 576 k-points, light settings) to 55 s (5 atoms, 1,152 k-points, spin-polarised) on 4 vCPUs (Intel Xeon), summing to 4.9 min.", "r²SCAN single point, 9 runs (spin-polarised): from 6 s (10 atoms, 288 k-points, light settings) to 15 s (20 atoms, 144 k-points, light settings) on 16 vCPUs, summing to 90 s.", "r²SCAN single point with band energies (10 atoms, 540 k-points, bands at 240 k-points, spin-polarised): 15 s on 16 vCPUs (AMD EPYC).", "Together these used 72 vCPU-minutes."]}}